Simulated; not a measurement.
{"formula": "La4GeP2S", "space_group": "P2/m", "property": "optical response and colour of a metal", "method": {"name": "r²SCAN+rVV10", "program": "dft", "known_error": "In our tests on 21 metals, its reflectance near 633 nm missed the measured one by 4 percentage points in the median, but by 19 to 28 in copper, TiN and AuAl₂, and in an earlier test by 38 in VN."}, "notes": ["The spectrum is that of independent particles, without local fields or spin–orbit coupling. The free electrons' damping isn't calculated, but taken as 0.1 eV. The transitions between bands are smeared by 0.1 eV, and their lifetimes, which would smooth peaks and dips, are left out.", "A reflectance is a flat surface's at normal incidence, and the colour is that of its mirror reflection in daylight. They and ε are means over polarisations. The film is free-standing and has that mean ε, and the sunlight is AM1.5G. The sphere is far smaller than the wavelength, and a value for a range is a mean over photon energy. The dip is the lowest clear local minimum from 390 to 750 nm, and its place is only rough.", "r²SCAN+rVV10 misplaces the f levels of La, so the transitions from or to them are unreliable.", "The lowest plasmon is taken as the first energy at which ε₁ rises through zero with an ε₂ under 2, or under 5 if that zero is sharp. The strongest peak of energy loss can lie far higher. Over 8 eV ε₁ often grazes zero, so the plasmon can be many eV wide, and another zero could have counted. Its energy hasn't been tested against measurement."], "structure": {"cell": {"a": 7.419, "b": 4.275, "c": 7.436, "beta": 109.34}, "sites": [["La", "2m", 0.2466, 0, 0.7442], ["La", "2n", 0.2532, 0.5, 0.2551], ["Ge", "1a", 0, 0, 0], ["P", "1f", 0, 0.5, 0.5], ["P", "1g", 0.5, 0, 0.5], ["S", "1e", 0.5, 0.5, 0]], "relaxed_in": "r²SCAN+rVV10", "starting_structure": "a calculated one from the Alexandria database"}, "values": {"unscreened_plasma_energy_of_free_electrons_eV": 1.65, "least_unscreened_plasma_energy_over_polarisations_eV": 1.36, "polarisation_of_plasmon_and_onset": "in the direction in which the crystal conducts best", "lowest_plasmon_eV": 11.42, "interband_onset_eV": null, "reflectance_percent": {"450 nm": 31, "550 nm": 29, "633 nm": 32, "650 nm": 32}, "permittivity_at_633_nm": {"ε1": 5.3, "ε2": 7.8}, "dip_in_reflectance": {"wavelength_nm": 530, "reflectance_percent": 29}, "interband_ε2": {"0.5 eV": 24, "0.75 eV": 20, "1 eV": 13, "1.25 eV": 9.9, "1.5 eV": 8.5, "2 eV": 7.5, "3 eV": 7.2, "5 eV": 7.5}, "colour_CIELAB": {"L*": 61, "a*": 3, "b*": -2, "C*": 4}, "sunlight_absorbed_by_an_opaque_piece_percent": 65, "daylight_through_a_10_nm_film_percent": 51, "width_of_hyperbolic_range_eV": 0.0, "absorption_of_a_small_sphere_in_water_um2_per_um3": {"400 to 700 nm": 14, "700 to 1350 nm": 8.4}, "mean_interband_ε2_from_800_to_2500_nm": 14}, "ground_state": {"method": "r²SCAN+rVV10", "program": "dft", "energy_above_hull_meV_per_atom": 28, "magnetic_order": "none"}, "notes_on_the_results": {"notes": ["The free electrons' plasma energy is 1.65 eV (1.9 along b, 1.7 at 31° from c and 1.4 at 51° from a). The plasmon is given for light polarised in the direction in which the crystal conducts best. That polarisation's ε₁ first rises through zero at 0.34 eV, but with an ε₂ of 27 that is too damped to count as a plasmon. The lowest zero that is sharp, or has little loss, is the plasmon at 11.42 eV.", "Up to 8 eV, the mean ε₂ of the transitions between bands has local peaks of 24 at 0.5 eV and 9.3 at 4.3 eV. For light polarised in the direction in which the crystal conducts best, the ε₂ of the transitions between bands is already over 1 at 0.3 eV, the lowest energy that is looked at, so no onset is given. A clear window, in which it stays under 1 just above the plasmon, is looked for only where the plasmon lies under 5 eV.", "The absorption of a small sphere of it in water has no strong, clear peak between 0.5 and 5 eV, but rises to 46 μm² per μm³ by 5 eV. The sphere's plasmon needs ε₁ near −3.5 and a small ε₂.", "From 6.59 eV to 6.87 eV, ε₁ is negative for one polarisation and positive for another, and that is the widest of several such stretches. But to count as hyperbolic it has to be larger in size than ε₂ in both, and no such range is 0.05 eV wide. Within that stretch it comes nearest at 6.68 eV, where ε is −0.38 + 6.6i nearly perpendicular to the ab plane and 0.32 + 6.6i at 3° from a."]}, "run_times": {"this_property": ["r²SCAN+rVV10 single point with independent-particle optics (8 atoms, 250 k-points, 147 bands, k·p interpolation between the k-points): 47 s on 16 vCPUs (AMD EPYC)."]}}